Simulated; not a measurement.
{"formula": "Zn7Ga6", "space_group": "R-3m", "property": "optical response and colour of a metal", "method": {"name": "r²SCAN", "program": "dft", "known_error": "In our tests on 21 metals, its reflectance near 633 nm missed the measured one by 4 percentage points in the median, but by 19 to 28 in copper, TiN and AuAl₂, and in an earlier test by 38 in VN."}, "notes": ["The spectrum is that of independent particles, without local fields or spin–orbit coupling. The free electrons' damping isn't calculated, but taken as 0.1 eV. The transitions between bands are smeared by 0.1 eV, and their lifetimes, which would smooth peaks and dips, are left out.", "A reflectance is a flat surface's at normal incidence, and the colour is that of its mirror reflection in daylight. They and ε are means over polarisations. The film is free-standing and has that mean ε, and the sunlight is AM1.5G. The sphere is far smaller than the wavelength, and a value for a range is a mean over photon energy.", "The lowest plasmon is taken as the first energy at which ε₁ rises through zero with an ε₂ under 2, or under 5 if that zero is sharp. The strongest peak of energy loss can lie far higher. Over 8 eV ε₁ often grazes zero, so the plasmon can be many eV wide, and another zero could have counted. Its energy hasn't been tested against measurement."], "values": {"unscreened_plasma_energy_of_free_electrons_eV": 7.85, "least_unscreened_plasma_energy_over_polarisations_eV": 7.05, "polarisation_of_plasmon_and_onset": "across c", "lowest_plasmon_eV": 13.11, "interband_onset_eV": null, "reflectance_percent": {"450 nm": 88, "550 nm": 88, "633 nm": 89, "650 nm": 89}, "permittivity_at_633_nm": {"ε1": -49, "ε2": 23}, "interband_ε2": {"0.5 eV": 212, "0.75 eV": 160, "1 eV": 115, "1.25 eV": 85, "1.5 eV": 49, "2 eV": 21, "3 eV": 7.9, "5 eV": 1.6}, "plasmonic_quality_−ε1/ε2_at_633_nm": 2.1, "colour_CIELAB": {"L*": 95, "a*": 0, "b*": 1, "C*": 1}, "sunlight_absorbed_by_an_opaque_piece_percent": 12, "daylight_through_a_10_nm_film_percent": 10, "width_of_hyperbolic_range_eV": 0.0, "absorption_of_a_small_sphere_in_water_um2_per_um3": {"400 to 700 nm": 3.6, "700 to 1350 nm": 0.87}, "mean_interband_ε2_from_800_to_2500_nm": 118}, "structure": {"cell": {"a": 5.079, "c": 28.526}, "sites": [["Zn", "3a", 0, 0, 0], ["Zn", "18h", 0.1667, 0.8333, 0.7482], ["Ga", "6c", 0, 0, 0.1657], ["Ga", "6c", 0, 0, 0.3363], ["Ga", "6c", 0, 0, 0.4541]], "relaxed_in": "r²SCAN", "starting_structure": "a calculated one from the Alexandria database"}, "ground_state": {"method": "r²SCAN", "program": "dft", "energy_above_hull_meV_per_atom": 115, "magnetic_order": "none"}, "notes_on_the_results": {"notes": ["The free electrons' plasma energy is 7.85 eV (8.2 across c and 7.1 along c). The plasmon is given for light polarised across c, where the crystal conducts best. With the transitions between bands, the lowest plasmon lies at 13.11 eV, where that polarisation's ε₁ rises through zero and ε₂, with the free electrons' part, is 0.40.", "For light polarised across c, the ε₂ of the transitions between bands is already over 1 at 0.3 eV, the lowest energy that is looked at, so no onset is given. A clear window, in which it stays under 1 just above the plasmon, is looked for only where the plasmon lies under 5 eV.", "The absorption of a small sphere of it in water has no strong, clear peak between 0.5 and 5 eV, but rises to 42 μm² per μm³ by 5 eV. The sphere's plasmon needs ε₁ near −3.5 and a small ε₂."]}, "run_times": {"this_property": ["r²SCAN single point with independent-particle optics (13 atoms, 338 k-points, 169-point k-mesh for the optics, 150 bands, k·p interpolation between the k-points): 2.4 min on 4 vCPUs (AMD EPYC)."]}}